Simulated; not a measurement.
{"formula": "BaLa2O4", "space_group": "Pnma", "property": "point defect", "of": {"defect": "interstitial H"}, "method": {"name": "DD-RSH-CAM supercell at one k-point, with the atoms held where r²SCAN left them after a search in PBEsol, and corrected for its size", "program": "VASP 6.6.1, with our DFT code for the band gap and the permittivities, and pydefect 0.10.1 for the correction", "known_error": "Hydrogen's levels were 0.13 eV from measured ones on average in eight semiconductors, though in wide gaps it came out deep where a shallow state is also seen."}, "notes": ["Charges from +1 to −1 were calculated, in a supercell of 84 atoms whose images lie 10.7 Å apart. There, at one mean-value k-point, away from Γ, VASP relaxed eleven defect structures with PBEsol, and then, with r²SCAN, the best at each charge that the defect held. A relaxation stops, often at its first step in the second functional, once it is predicted to gain under 4 meV more in the first or 8 meV in the second, and that gain is counted. One that runs out of steps may have up to 50 meV left. The size correction (after Kumagai and Oba) uses a static permittivity of 24 to 32 by axis.", "Only its likeliest places were calculated, so a lower one may have been missed. Only the nearest neighbours are listed, so longer bonds may be left out.", "In our tests on nine oxides of Zn, Cd or main-group metals, DD-RSH-CAM's gap was always wider than the measured one, by 0.7 eV on average. So this gap may be too wide, and levels may lie nearer one edge or both than is given.", "The remaining notes are on the crystal's structure and ground state.", "The gap in r²SCAN is typically 20 to 30% too narrow, by our tests."], "caution": "Some of these results are doubtful; see the notes after them.", "structure": {"cell": {"a": 10.715, "b": 3.703, "c": 12.652}, "sites": [["Ba", "4c", 0.2508, 0.25, 0.1456], ["La", "4c", 0.0733, 0.25, 0.8851], ["La", "4c", 0.0844, 0.25, 0.3886], ["O", "4c", 0.0684, 0.25, 0.5778], ["O", "4c", 0.2852, 0.25, 0.8219], ["O", "4c", 0.3726, 0.25, 0.5164], ["O", "4c", 0.4915, 0.25, 0.2837]], "relaxed_in": "r²SCAN", "starting_structure": "a calculated one from the Materials Project"}, "values": {"host_band_gap_eV": 5.71, "stable_charges": null, "transition_levels": [{"charges": "+1/-1", "above_valence_band_eV": null, "below_conduction_band_eV": null}]}, "ground_state": {"method": "r²SCAN", "program": "our DFT code", "energy_above_hull_meV_per_atom": 0, "magnetic_order": "none"}, "notes_on_the_results": {"notes": ["VASP then ran DD-RSH-CAM on two of the defect's structures and on the perfect cell, with the atoms held. Those are the states that were stable in r²SCAN or might become so, and the hybrid hasn't tested any other charge. The valence-band top is the perfect cell's highest level, moved by r²SCAN's step from its k-point to the true top, and the gap of 5.7 eV is DD-RSH-CAM's by our DFT code. DD-RSH-CAM's share of exact exchange falls from 100% at short range to 24% at long range, which is the inverse of the crystal's electronic permittivity, and is half way between at 0.4 Å.", "As the Fermi level rises through the gap, the defect's charge seems to go from +1 to −1. (+1/−1) isn't settled: at a charge of 0, the search for a trapped electron found only one that has at most a quarter of its orbital on any one atom, and whose depth this method can't give. Whatever that state's energy, the charges +1 and −1 cross 4.21 eV above the valence-band top and 1.50 eV below the conduction-band bottom, so the donor level is at least that deep. The charge of −1 may not be stable at all, since the state at a charge of 0 may lie lower.", "Counting from the valence-band top, the study from r²SCAN's energies, in HSE06's gap of 4.5 eV, has (+1/−1) unsettled at 3.21 eV.", "At a charge of +1, it has 1 O at 0.98 Å. At a charge of −1, it has 1 Ba at 2.34 Å, 3 La at 2.36 to 2.54 Å and 5 O at 2.36 to 2.80 Å.", "Much of the conduction-band bottom lies on La, whose 4f levels r²SCAN misplaces, so the defect's levels are less sure than usual.", "The remaining notes are on the crystal's structure and ground state.", "Learned potentials relaxed some other structures of this formula and put them higher, and DFT didn't calculate them, so one may still be lower."]}, "run_times": {"this_property": ["Our DFT code, r²SCAN DFPT permittivity and Born charges with their ground state (28 atoms, 20 k-points, further k-points of its own for the field's response): 27 s on 16 vCPUs (AMD EPYC).", "Our DFT code, RPA@r²SCAN dielectric matrix at one q-point with its ground state (28 atoms, 3 k-points, 2,094 empty bands, 100 eV screening cutoff): 95 s on 16 vCPUs (AMD EPYC).", "Our DFT code, DD-RSH-CAM single point (28 atoms, 12 k-points): 3.2 min on 16 vCPUs (AMD EPYC).", "Our DFT code, DD-RSH-CAM's screened stand-in single point with band energies (28 atoms, 12 k-points, bands at 2 k-points): 4.5 min on 16 vCPUs (AMD EPYC).", "Our DFT code, r²SCAN single point (28 atoms, 20 k-points): 31 s on 4 vCPUs (AMD EPYC).", "Our DFT code, HSE06 single point with band energies (28 atoms, 12 k-points, bands at 2 k-points): 4.3 min on 16 vCPUs (AMD EPYC).", "Our DFT code, r²SCAN single point with band energies (28 atoms, 48 k-points, bands at 4 k-points): 13 s on 16 vCPUs (AMD EPYC).", "Our DFT code, r²SCAN DFPT Γ-point phonons, permittivity and Born charges with their ground state (28 atoms, 20 k-points, further k-points of its own for the field's response): 88 s on 16 vCPUs (AMD EPYC).", "pydefect, finite-size charge corrections, 17 runs: 2 to 5 s each on 4 vCPUs, summing to 46 s.", "Its runs, timed or not, include those on the perfect crystal, and the semilocal search for the defect's structures."]}}